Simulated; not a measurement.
{"formula": "Na2GaBSe4", "space_group": "I-4", "property": "effective masses", "method": {"name": "r²SCAN without spin–orbit coupling or phonons, as the bare bands' conductivity masses, averaged over each edge's carriers at 300 K", "program": "The DFT code and BoltzTraP2 26.3.1", "known_error": "In our tests against HSE06 with spin–orbit coupling, r²SCAN's mean masses were 8% off for the electrons of 12 semiconductors and 13% off for the holes of nine, which were mostly too light."}, "notes": ["A carrier's mass is the harmonic mean over directions.", "The distance to the next band is the least at one k-point, among the states within 0.1 eV of the edge.", "The remaining notes are on the crystal's structure and ground state.", "The gap in r²SCAN is typically 20 to 30% too narrow, by our tests."], "structure": {"cell": {"a": 6.465, "c": 8.833}, "sites": [["Na", "2a", 0, 0, 0], ["Na", "2c", 0, 0.5, 0.25], ["Ga", "2b", 0, 0, 0.5], ["B", "2d", 0, 0.5, 0.75], ["Se", "8g", 0.1695, 0.2805, 0.6312]], "relaxed_in": "r²SCAN", "starting_structure": "a calculated one from the Alexandria database"}, "values": {"electron_mass_mₑ": 0.27, "electron_masses_by_direction_mₑ": {"in the ab plane": 0.27, "along c": 0.29}, "electron_density_of_states_mass_mₑ": 0.26, "effective_density_of_conduction_states_at_300_K_per_cm3": 3.4e+18, "conduction_bottom_at": "Γ", "distance_to_the_next_conduction_band_eV": 0.74, "hole_mass_mₑ": 0.55, "hole_masses_by_direction_mₑ": {"in the ab plane": 0.81, "along c": 0.33}, "hole_density_of_states_mass_mₑ": 0.56, "effective_density_of_valence_states_at_300_K_per_cm3": 1.1e+19, "valence_top_at": "Γ", "distance_to_the_next_valence_band_eV": 0.66}, "ground_state": {"method": "r²SCAN", "program": "dft", "energy_above_hull_meV_per_atom": 39, "magnetic_order": "none"}, "run_times": {"this_property": ["r²SCAN single point with band energies, 4 runs (8 atoms, 4×4×4 k-mesh): from 21 s (bands at 52 k-points) to 32 s (bands at 108 k-points) on 4 vCPUs (Intel Xeon), summing to 1.8 min.", "r²SCAN single point with band energies, 2 runs (8 atoms, 4×4×4 k-mesh, bands at 320 k-points): 6 to 18 s each on 16 vCPUs.", "BoltzTraP2, band interpolation and Boltzmann transport (8 atoms, 3 bands, 292 irreducible k-points): 17 s on 4 vCPUs (AMD EPYC).", "Together these used 15 vCPU-minutes."]}}